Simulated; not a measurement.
{"formula": "CaNiGe", "space_group": "P4/nmm", "property": "electron–phonon coupling and superconductivity", "method": {"name": "Harmonic phonons and their coupling to the electrons by linear response in r²SCAN, without spin–orbit coupling, and then the isotropic Eliashberg equations, with an assumed μ* of 0.13, the conventional value (arXiv:cond-mat/9604124), which we take at the phonons' root mean square energy", "program": "dft", "known_error": "In our tests on 39 superconductors it gave 0.3 to 5.5 times the measured transition temperature, and typically 1.3 times, on 20 its λ was typically 1.5 times the value inferred from experiment, and a few metals that hardly superconduct, or don't, got transitions of up to 12 K."}, "notes": ["The mesh of phonons stands for a supercell 12 Å wide. The electrons' smearing of 0.4 eV, with which the phonons were calculated, can hide a weak charge-density wave. For the sums over the Fermi surface, the phonons and their coupling were interpolated onto a much denser mesh.", "With an eighth of the points on the mesh for the Fermi surface, λ comes out within 1%, and the transition within 0.1 K. The full mesh's density of states is within 3% of the converged one. The phonons' own mesh wasn't refined. At q = (0.5, 0, 0), q = (0.5, 0, 0.5), q = (0.5, 0.5, 0) and q = (0.5, 0.5, 0.5) in the reciprocal axes of the cell that is given, where a distortion would double the primitive cell, the phonons are merely interpolated, so an instability there could be missed.", "Spin fluctuations are left out, and if they are strong here they would lower the transition, or remove it.", "In our test, V and two compounds of Ni got three to five times their measured transitions, and other crystals that are rich in V, Cr or Ni may too.", "Our own script gets the gap at 0 K, which is Δ and not 2Δ, from the isotropic transition by Mitrović's fit, the coherence length from that gap, and the penetration depth from λ and the plasma energy, as means over directions for a crystal without defects.", "The remaining notes are on the crystal's structure and ground state.", "A real form can lie above another if it is made at high pressure or temperature. DFT can also misrank two forms, as r²SCAN puts rutile above anatase, and hcp Co above bcc."], "values": {"electron_phonon_coupling_lambda": 0.51, "lambda_by_the_element_that_moves": {"Ca": 0.08, "Ni": 0.23, "Ge": 0.19}, "three_lowest_branches_share_of_lambda_percent": 44, "most_strongly_coupled_share_of_the_zone_that_gives_half_of_lambda_percent": 41, "superconducting_temperature_K": 1.1, "superconducting_temperature_at_other_mu_star_K": {"0.10": 1.8, "0.16": 0.58}, "superconducting_temperature_anisotropic_K": 1.3, "superconducting_temperature_by_mcmillans_formula_K": 1.2, "superconducting_temperature_by_allen_and_dynes_formula_K": 1.3, "superconducting_gap_meV": 0.17, "gap_spread_percent": 74, "london_penetration_depth_nm": 57, "coherence_length_nm": 360, "sommerfeld_coefficient_with_phonon_enhancement_mJ_per_K2_per_mol_of_formula_units": 7.7, "states_of_both_spins_at_fermi_level_per_eV_per_atom": 0.72, "plasma_energy_eV": 4.2, "root_mean_square_fermi_speed_1e6_m_per_s": 0.43, "coupling_weighted_logarithmic_mean_phonon_energy_meV": 13, "coupling_weighted_root_mean_square_phonon_energy_meV": 16, "lambda_times_mean_square_phonon_energy_meV2": 120, "phonon_energy_below_which_half_of_lambda_lies_meV": 11, "highest_phonon_energy_meV": 29}, "structure": {"origin_choice": 2, "cell": {"a": 4.16, "c": 6.609}, "sites": [["Ca", "2c", 0.25, 0.25, 0.3203], ["Ni", "2a", 0.75, 0.25, 0], ["Ge", "2c", 0.25, 0.25, 0.816]], "relaxed_in": "r²SCAN", "starting_structure": "a calculated one from the Materials Project"}, "ground_state": {"method": "r²SCAN", "program": "dft", "energy_above_hull_meV_per_atom": 22, "magnetic_order": "none"}, "notes_on_the_results": {"notes": ["The anisotropic transition temperature is from equations that let the gap vary over the Fermi surface, and follow the density of states away from the Fermi level. At a quarter of that temperature, the middle 90% of the states at the Fermi level have gaps of 0.12 to 0.25 meV, a spread of 74% of their mean.", "The remaining notes are on the crystal's structure and ground state.", "The crystal lies 22 meV per atom above another structure of this formula, one from Alexandria in space group P2_1/c."]}, "run_times": {"this_property": ["r²SCAN single point, 2 runs (6 atoms): 7 s (72 k-points) and 13 s (720 k-points) on 4 vCPUs (Intel Xeon).", "r²SCAN relaxation (6 atoms, 384 k-points, 2 steps): 14 s on 4 vCPUs (Intel Xeon).", "r²SCAN DFPT electron–phonon coupling with its ground state, Boltzmann resistivity and Eliashberg equations (6 atoms, 486 k-points, 18-point q-mesh, 9,216-point fine k- and q-mesh): 12 min on 60 vCPUs (Intel Xeon).", "Together these used 12 vCPU-hours."]}}